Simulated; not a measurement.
{"material": "amorphous Si₇₇N₁₇O₆ at 2.220 g/cm³", "family": "covalent amorphous films", "design": {"base": "Si", "second": "O", "second_percent": 6, "third": "N", "third_percent": 17, "fourth": null, "fourth_percent": 0, "packing": 89}, "nominal_atomic_percent": {"N": 17.0, "O": 6.0, "Si": 77.0}, "method": "One cell of this glass, which learned potentials quenched from the melt and DFT then relaxed. One cell's values scatter about the glass's. Springs hindered gas molecules from forming while it was hot, and where there is Si they also hinder any O from bonding to C or H. The density is an input. So fast a quench leaves far more dangling bonds than a real film has, and the composition may really crystallise or unmix. VASP then calculated the cells in r²SCAN+rVV10 at one k-point, without spin. A cell counts as relaxed if no force is over 0.15 eV/Å. A learned potential proposes how the ions follow a strain or a field, and directions in which it slides are pinned. That can leave one cell's modulus a fifth too high. The moduli are Voigt's averages, an upper bound. Neighbours are counted within 0.4 Å of the sum of their covalent radii but not across four-membered rings, and their means are over the atoms other than hydrogen. The mean bond length averages each kind of bond's median, and leaves out bonds to hydrogen. The formation energy is from the elements' crystals and molecules, whose runs had their own cutoff and k-meshes, with no correction. The electrons' responses are plain r²SCAN's. The spectrum is of independent electrons on a finer mesh, with the empty bands raised by HSE06's shift. The index is at 633 nm, from ε∞ in a finite field, with that spectrum's dispersion. A defect's absorption can pull a cell's index below √ε∞.", "check_against_measurements": {"summary": "Against measurements on deposited films, at their measured densities, this method's mean error, and its root-mean-square error in a change, were: Young's modulus 15% high and 31% (9 cases, and 4 with no value); index 31% high and 76% (10 cases, and 7 with no value); dielectric constant κ 4% low and 23% (13 cases, and 1 with no value). Over amorphous materials of all sorts, they were 1% high and 2% for 50 bond lengths, and 1% high and 13% for 53 coordination numbers. The index did no better than predicting no change. No formation energy or thermal conductivity was compared.", "properties": {"Young's modulus": {"bar": "missed, with an error in a change of 31%, against a bar of 22% and 143% for predicting no change", "least_change_taken_as_resolved": "37%"}, "dielectric constant κ": {"bar": "missed, with an error in a change of 23%, against a bar of 15% and 40% for predicting no change", "least_change_taken_as_resolved": "27%"}, "mean bond length": {"bar": "missed, with an error in a change of 2.7% among films, against a bar of 2% and 22% for predicting no change", "least_change_taken_as_resolved": "4%"}, "mean coordination number": {"bar": "missed, with an error in a change of 13% (15% among films), against a bar of 10% and 69% for predicting no change", "least_change_taken_as_resolved": "17%"}}, "failed": {"refractive index": "an error in a change of 76%, against a bar of 3.5% and 18% for predicting no change"}}, "atoms_in_the_cell": {"N": 18, "O": 6, "Si": 79}, "density_g_per_cm3": 2.22, "youngs_modulus_gpa": 107.049, "mean_coordination": 3.65, "mean_bond_length_angstrom": 2.168, "formation_energy_ev_per_atom": -0.298, "pressure_gpa": -4.405, "bulk_modulus_gpa": 59.972, "shear_modulus_gpa": 44.511, "failures": [], "structure_from_the_learned_potential": {"cubic_cell_side_angstrom": 12.429, "positions_angstrom": {"N": [[9.319, 0.797, 4.88], [5.693, 1.992, 3.729], [8.13, 11.922, 7.048], [11.217, 2.796, 5.362], [9.149, 10.303, 4.891], [5.633, 9.344, 3.653], [0.493, 10.495, 3.118], [10.308, 11.818, 2.797], [8.075, 1.38, 2.386], [7.061, 11.881, 4.188], [5.86, 12.024, 2.012], [8.424, 9.094, 7.413], [10.532, 2.301, 2.748], [8.004, 9.986, 2.27], [10.332, 1.317, 7.436], [10.548, 9.002, 2.655], [12.003, 0.079, 5.053], [11.574, 4.876, 3.6]], "O": [[8.782, 7.585, 5.168], [1.266, 7.529, 8.215], [1.746, 5.361, 9.774], [3.742, 6.934, 8.742], [10.816, 8.57, 6.315], [2.205, 7.717, 10.715]], "Si": [[7.836, 10.248, 10.01], [7.514, 6.034, 9.143], [10.283, 1.056, 11.205], [8.579, 8.208, 8.958], [1.701, 3.323, 2.028], [7.545, 8.402, 1.588], [3.571, 11.443, 8.266], [9.495, 10.276, 3.135], [0.379, 7.288, 1.66], [3.236, 7.788, 5.533], [9.989, 11.36, 10.132], [1.421, 8.541, 6.877], [2.42, 5.906, 4.18], [11.045, 2.742, 8.335], [8.78, 6.568, 0.463], [3.837, 10.8, 10.472], [7.385, 10.476, 7.763], [8.335, 2.043, 10.132], [10.23, 5.636, 11.115], [1.371, 10.912, 7.526], [12.23, 3.7, 6.464], [9.278, 8.922, 5.938], [2.231, 6.869, 9.351], [6.268, 6.045, 7.08], [3.129, 11.827, 4.269], [4.171, 1.601, 4.51], [4.575, 7.613, 7.458], [4.033, 1.296, 8.856], [5.603, 0.07, 0.32], [10.557, 3.541, 3.967], [6.15, 3.666, 4.063], [5.709, 8.541, 0.13], [10.628, 8.179, 1.079], [10.798, 2.307, 0.862], [10.76, 1.183, 5.735], [1.538, 12.015, 0.539], [0.062, 5.64, 4.928], [12.001, 12.007, 3.336], [4.415, 9.776, 4.879], [0.404, 1.23, 1.696], [3.438, 8.788, 1.159], [8.308, 2.632, 1.139], [6.645, 0.742, 3.079], [8.11, 4.881, 1.969], [1.738, 2.405, 6.131], [5.046, 4.315, 6.016], [11.802, 4.298, 12.288], [3.998, 2.399, 6.775], [12.328, 1.403, 9.896], [12.363, 11.517, 9.357], [8.379, 4.482, 4.24], [6.572, 10.682, 2.989], [6.638, 2.222, 11.967], [7.526, 6.536, 5.093], [0.56, 10.52, 11.434], [2.448, 9.158, 11.471], [2.643, 6.644, 1.797], [9.058, 0.432, 8.253], [3.351, 0.325, 11.779], [2.126, 10.731, 2.379], [2.658, 3.411, 4.164], [5.982, 10.564, 11.39], [12.203, 8.902, 3.28], [12.104, 7.981, 5.461], [10.654, 7.694, 9.997], [5.119, 9.987, 7.168], [3.027, 4.65, 0.457], [12.419, 5.023, 2.064], [5.808, 5.257, 2.287], [1.627, 4.268, 11.047], [8.381, 11.836, 5.321], [9.204, 4.185, 9.499], [5.398, 4.461, 0.061], [2.23, 1.984, 10.344], [9.54, 0.934, 3.156], [10.922, 9.447, 11.515], [6.234, 7.588, 3.336], [1.224, 0.049, 5.72], [6.571, 6.379, 11.474]]}}, "structure_relaxed_by_dft": {"cubic_cell_side_angstrom": 12.429, "positions_angstrom": {"N": [[9.33, 0.807, 4.879], [5.712, 2.001, 3.741], [8.146, 11.912, 7.045], [11.247, 2.785, 5.361], [9.166, 10.309, 4.878], [5.626, 9.36, 3.689], [0.494, 10.483, 3.094], [10.302, 11.825, 2.788], [8.082, 1.398, 2.374], [7.087, 11.892, 4.185], [5.865, 12.031, 2.029], [8.426, 9.095, 7.393], [10.528, 2.323, 2.755], [7.993, 9.975, 2.282], [10.314, 1.331, 7.429], [10.563, 9.011, 2.609], [12.015, 0.072, 5.041], [11.586, 4.871, 3.613]], "O": [[8.791, 7.6, 5.131], [1.307, 7.527, 8.215], [1.772, 5.345, 9.775], [3.774, 6.926, 8.735], [10.813, 8.569, 6.31], [2.24, 7.707, 10.719]], "Si": [[7.815, 10.241, 9.989], [7.535, 6.017, 9.137], [10.261, 1.031, 11.22], [8.608, 8.19, 8.939], [1.674, 3.308, 2.005], [7.501, 8.38, 1.65], [3.553, 11.47, 8.278], [9.496, 10.276, 3.112], [0.363, 7.27, 1.644], [3.224, 7.807, 5.518], [9.967, 11.307, 10.215], [1.421, 8.542, 6.881], [2.395, 5.9, 4.184], [11.028, 2.769, 8.327], [8.747, 6.654, 0.507], [3.835, 10.808, 10.474], [7.372, 10.469, 7.747], [8.336, 2.047, 10.187], [10.271, 5.633, 11.026], [1.363, 10.897, 7.532], [12.255, 3.689, 6.478], [9.282, 8.934, 5.922], [2.261, 6.853, 9.352], [6.306, 6.076, 7.087], [3.132, 11.834, 4.262], [4.178, 1.607, 4.506], [4.576, 7.612, 7.436], [4.055, 1.312, 8.94], [5.575, 0.064, 0.338], [10.559, 3.543, 3.992], [6.161, 3.677, 4.073], [5.695, 8.56, 0.175], [10.642, 8.179, 1.039], [10.775, 2.321, 0.863], [10.779, 1.172, 5.728], [1.531, 12.017, 0.522], [0.052, 5.65, 4.955], [12.003, 12.003, 3.316], [4.396, 9.806, 4.902], [0.372, 1.22, 1.666], [3.438, 8.781, 1.16], [8.297, 2.672, 1.131], [6.66, 0.756, 3.08], [8.119, 4.928, 1.972], [1.771, 2.395, 6.122], [5.107, 4.257, 6.105], [11.766, 4.308, 12.298], [4.017, 2.335, 6.809], [12.268, 1.417, 9.875], [12.309, 11.509, 9.343], [8.391, 4.498, 4.238], [6.572, 10.692, 3.006], [6.613, 2.216, 11.998], [7.528, 6.557, 5.087], [0.539, 10.513, 11.43], [2.44, 9.163, 11.46], [2.637, 6.626, 1.79], [9.006, 0.496, 8.23], [3.346, 0.323, 11.767], [2.137, 10.751, 2.367], [2.643, 3.383, 4.125], [5.985, 10.567, 11.397], [12.208, 8.889, 3.275], [12.105, 7.98, 5.474], [10.723, 7.622, 9.879], [5.101, 10.009, 7.172], [3.019, 4.62, 0.46], [12.402, 5.029, 2.061], [5.818, 5.278, 2.321], [1.613, 4.27, 11.063], [8.405, 11.841, 5.311], [9.179, 4.173, 9.486], [5.403, 4.441, 0.097], [2.183, 1.963, 10.334], [9.54, 0.945, 3.154], [10.924, 9.386, 11.44], [6.19, 7.597, 3.373], [1.233, 0.034, 5.726], [6.611, 6.373, 11.508]]}}, "run_times": ["melt and quenches on learned NEPs in LAMMPS, and an anneal on PET-MAD-S 1.6, 6 runs (97 to 103 atoms): 3,481 to 3,842 s each on 4 vCPUs (AMD EPYC).", "r²SCAN+rVV10 relaxation in VASP, 6 runs (97 to 103 atoms): 436 to 1,806 s each on 16 vCPUs (AMD EPYC, Intel Xeon).", "r²SCAN response to a field in VASP, 3 runs (97 to 103 atoms): 1,542 to 3,824 s each on 16 vCPUs (AMD EPYC, Intel Xeon).", "r²SCAN response to a field in VASP (again, by damped steps, as the Born charges had missed their sum rule), 2 runs (97 to 103 atoms): 2,673 to 12,685 s each on 16 vCPUs (AMD EPYC, Intel Xeon).", "r²SCAN+rVV10 force constants in VASP, 3 runs (97 to 103 atoms): 787 to 1,319 s each on 16 vCPUs (AMD EPYC).", "r²SCAN+rVV10 elastic constants in VASP, 6 runs (97 to 103 atoms): 1,141 to 1,897 s each on 16 vCPUs (AMD EPYC, Intel Xeon).", "HSE06 levels in VASP, 4 runs (97 to 103 atoms): 127 to 189 s each on 16 vCPUs (AMD EPYC).", "r²SCAN optical spectrum in VASP, 4 runs (97 to 103 atoms): 439 to 869 s each on 16 vCPUs (AMD EPYC).", "r²SCAN response to a field in VASP, with no result: 110 s on 16 vCPUs (AMD EPYC)."]}